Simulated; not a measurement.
{"formula": "Ag5Os2Cl12", "space_group": "P-1", "property": "orbital make-up of the electronic states", "method": {"name": "r²SCAN+rVV10, with Löwdin's projections of the states", "program": "our DFT code", "known_error": "In our tests on 61 crystals, our DFT code and VASP agreed within 0.05 eV on a centre and 1 point on a share nine times in ten, but another choice of orbitals often changes a share by 10 to 60% of itself, and typically moves a centre by 0.1 eV, or by 0.3 for an early metal's d and 0.7 for a metal's p."}, "notes": ["Our DFT code projects the states on free atoms' orbitals, made orthogonal by Löwdin's method, and our own script averages over energy, so counts and shares are approximate.", "A shell's centre is the mean energy of the middle 80% of its filled states, over all its element's atoms, and its marks are the means around their 10% and 90% points. Its count includes its share of the bonds, so a formally empty shell has one too.", "Energies are from the Fermi level, and states are counted down to −12 eV, or −17 for Cl 3p. A shell may have gaps between its marks, so its centre is a mean and needn't be a level. Weight in a distant band can pull a mark far out, and the centre too.", "Densities of states are of both spins, and are converged to about 5%, except beside narrow peaks and in dips. Those at the Fermi level are averaged over about 0.1 eV, so beside a steep edge they take in its tail.", "The rest of the states lies in shells that aren't named, such as most elements' outer s, or in no orbital, as between the atoms. Most metals' empty p shells aren't projected on, so their neighbours' counts and shares take in part of that weight.", "These states are calculated without spin–orbit coupling, which would split Os 5d."], "caution": "The crystal's structure or ground state is in some doubt; see the notes after the results.", "values": {"filled_shells": {"Ag 4d": {"electrons_per_atom": 9.8, "centre_eV": -2.36, "lower_mark_eV": -4.0, "upper_mark_eV": -0.9}, "Os 5d": {"electrons_per_atom": 6.2, "centre_eV": -4.32, "lower_mark_eV": -5.9, "upper_mark_eV": -0.8}, "Cl 3p": {"electrons_per_atom": 5.4, "centre_eV": -3.33, "lower_mark_eV": -5.6, "upper_mark_eV": -1.0}}, "states_at_the_fermi_level_per_eV_per_atom": 0.31, "mean_states_per_eV_per_atom_in_ranges_from_the_fermi_level": {"−1.5 to 0 eV": 0.77, "−0.3 to 0 eV": 0.39, "0 to 0.3 eV": 0.18, "0 to 1.5 eV": 0.23}, "shares_at_the_fermi_level_percent": {"Cl 3p": 44, "Os 5d": 32, "Ag 4d": 22, "the rest": 2}, "states_at_the_fermi_level_per_eV_per_atom_of_its_element": {"Ag 4d": 0.25, "Os 5d": 0.94, "Cl 3p": 0.21}}, "structure": {"cell": {"a": 7.59, "b": 7.321, "c": 9.122, "alpha": 109.98, "beta": 105.77, "gamma": 90.61}, "sites": [["Ag", "1a", 0, 0, 0], ["Ag", "2i", 0.0425, 0.5643, 0.2115], ["Ag", "2i", 0.4328, 0.6459, 0.9205], ["Os", "2i", 0.387, 0.9894, 0.5535], ["Cl", "2i", 0.1278, 0.7501, 0.8102], ["Cl", "2i", 0.1268, -0.057, 0.3385], ["Cl", "2i", 0.3361, 0.6624, 0.4982], ["Cl", "2i", 0.2321, 0.363, 0.0228], ["Cl", "2i", 0.3196, 0.3045, 0.6478], ["Cl", "2i", 0.5392, 1.0194, 0.8148]], "relaxed_in": "r²SCAN+rVV10", "starting_structure": "a calculated one from the Alexandria database"}, "ground_state": {"method": "r²SCAN+rVV10", "program": "our DFT code", "energy_above_hull_meV_per_atom": 58, "magnetic_order": "none"}, "notes_on_the_results": {"notes": ["Within 1.5 eV of the Fermi level the density of states, per eV and atom and averaged over about 0.1 eV, is highest (1.28) at the lower end of that range. Unaveraged, it is under 0.002, as in a gap or a very light band, from about +0.18 to +1.03 eV.", "The remaining notes are on the crystal's structure and ground state.", "The crystal's relaxation moved far from the starting structure.", "In our runs, under 1% of the halogen-rich crystals that began from a measured structure were metals without moments. So the real crystal may distort, split its valences or take moments, and have a gap, though HSE06 seldom opened one in such a metal's own structure."]}, "run_times": {"this_property": ["Our DFT code, r²SCAN+rVV10 single point with density of states (19 atoms, 5×5×5 k-mesh, 720-point k-mesh for the density of states): 3.3 min on 16 vCPUs (Intel Xeon)."]}}